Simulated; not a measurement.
{"formula": "Li2B24C", "space_group": "P-4n2", "property": "electric field gradients and quadrupole couplings", "method": {"name": "r²SCAN", "program": "dft", "known_error": "In our tests on 74 crystals, 83 quadrupole couplings of various elements lay typically 10% from the measured ones, and within 25% four times in five, though small ones can be far off."}, "notes": ["The gradients are for atoms at rest. Vzz is the tensor's principal value of largest size. A coupling is the size of eQVzz/h, for the isotope's tabulated quadrupole moment Q (Stone, IAEA, INDC(NDS)-0833, 2021). A site's number counts its element's sites in the structure's order."], "caution": "Some of these results are doubtful; see the notes after them.", "structure": {"cell": {"a": 8.862, "c": 4.988}, "sites": [["Li", "2a", 0, 0, 0], ["Li", "2c", 0, 0.5, 0.25], ["B", "8i", 0.0774, 0.2377, 0.9168], ["B", "8i", 0.0794, 0.3282, 0.5966], ["B", "8i", 0.0886, 0.7714, 0.0856], ["B", "8i", 0.0942, 0.6863, 0.4115], ["B", "8i", 0.1174, 0.1272, 0.6209], ["B", "8i", 0.2373, 0.2498, 0.4236], ["C", "2b", 0, 0, 0.5]], "relaxed_in": "r²SCAN", "starting_structure": "a guess, made by putting other elements into another crystal's structure, and relaxing or resizing it with learned potentials"}, "values": {"sites": {"Li1": {"Vzz_1e21_V_per_m2": 0.08, "asymmetry": 0.0, "isotope": "7Li", "quadrupole_coupling_size_MHz": 0.077, "highest_NQR_line_MHz": 0.039}, "Li2": {"Vzz_1e21_V_per_m2": -0.09, "asymmetry": 0.05, "isotope": "7Li", "quadrupole_coupling_size_MHz": 0.082, "highest_NQR_line_MHz": 0.041}, "B1": {"Vzz_1e21_V_per_m2": -1.32, "asymmetry": 0.34, "Vzz_axis": "towards a neighbouring B", "isotope": "11B", "quadrupole_coupling_size_MHz": 1.29, "highest_NQR_line_MHz": 0.66}, "B2": {"Vzz_1e21_V_per_m2": -0.81, "asymmetry": 0.39, "Vzz_axis": "at 56° to its shortest bond (to B)", "isotope": "11B", "quadrupole_coupling_size_MHz": 0.798, "highest_NQR_line_MHz": 0.409}, "B3": {"Vzz_1e21_V_per_m2": -1.33, "asymmetry": 0.25, "Vzz_axis": "towards a neighbouring B", "isotope": "11B", "quadrupole_coupling_size_MHz": 1.3, "highest_NQR_line_MHz": 0.659}, "B4": {"Vzz_1e21_V_per_m2": -0.93, "asymmetry": 0.63, "Vzz_axis": "at 42° to its shortest bond (to B)", "isotope": "11B", "quadrupole_coupling_size_MHz": 0.914, "highest_NQR_line_MHz": 0.486}, "B5": {"Vzz_1e21_V_per_m2": 0.47, "asymmetry": 0.88, "Vzz_axis": "at 63° to its shortest bond (to C)", "isotope": "11B", "quadrupole_coupling_size_MHz": 0.457, "highest_NQR_line_MHz": 0.256}, "B6": {"Vzz_1e21_V_per_m2": 0.27, "asymmetry": 0.51, "Vzz_axis": "at 58° to its shortest bond (to B)", "isotope": "11B", "quadrupole_coupling_size_MHz": 0.269, "highest_NQR_line_MHz": 0.14}, "C": {"Vzz_1e21_V_per_m2": 1.8, "asymmetry": 0.0}}}, "ground_state": {"method": "r²SCAN", "program": "dft", "energy_above_hull_meV_per_atom": 14, "magnetic_order": "none"}, "notes_on_the_results": {"notes": ["At B6, a coarser mesh of k-points changes the gradient by 6%.", "By Löwdin's projections, B1's p orbital along the axis of Vzz holds 0.93 electrons, and the two across it 0.74 each on average; B3's p orbital along the axis of Vzz holds 0.93 electrons, and the two across it 0.74 each on average; B4's p orbital along the axis of Vzz holds 0.93 electrons, and the two across it 0.73 each on average. These counts move charge from anions to cations, so they compare only between sites with like neighbours, and to about 0.03 electron. In our tests an imbalance of under 0.2 electron followed the gradient poorly.", "At Li1, Li2 and C, a coarser mesh of k-points may change the gradient by up to a quarter, or by 0.04 × 10²¹ V/m² where it is small.", "Where the asymmetry is near 1, Vzz's sign and axis say little.", "The remaining notes are on the crystal's structure and ground state.", "The ground state's Fermi level lies about 0.7 eV below a gap of about 2.8 eV, with 4 holes between them for every 54 atoms."]}, "run_times": {"this_property": ["r²SCAN single point with electric field gradients, 2 runs (54 atoms): 17 s (160 k-points) and 24 s (252 k-points) on 16 vCPUs (Intel Xeon).", "r²SCAN single point (54 atoms, 250 k-points): 47 s on 16 vCPUs (Intel Xeon).", "Together these used 23 vCPU-minutes."]}}